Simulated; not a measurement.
{"title": "Electromigration barriers: the Si vacancy on CaSi(001)", "crystal": {"formula": "CaSi", "structure": "CrB type", "space group": "Cmcm (63)", "r²SCAN conventional cell's edges in Å, and its angles": [4.544, 10.696, 3.901, 90.0, 90.0, 90.0]}, "face": "An ideal cut, bare and relaxed, with no search for a reconstruction or segregation. It has Ca and Si outermost.", "method": "Plane-wave PAW DFT, in a periodic slab of 96 atoms, 10.1 Å thick, with its lowest layers held, about 15 Å of vacuum and a dipole correction, at the perfect crystal's lattice at 0 K, with no spin–orbit coupling or zero-point energy. The learned potential PET-MAD proposed the starting structures, and gives none of the values. Structures and vibrations are r²SCAN's, without spin, with 0.25 eV of Gaussian smearing and k-points about 0.22 Å⁻¹ apart. Energies are single points on an interpolated mesh that is twice as fine, extrapolated from 0.15 eV of smearing to none, each with a search for lower electronic and magnetic states at 0.35 Å⁻¹. PBEsol and RPBE take those structures, scaled to their own volumes of the crystal. The smooth cutoff's middle is 360 eV in r²SCAN and 360 eV in the others. In our usual cell, of 60 sites, the defect came too near its own image, so the whole search was repeated in this wider one. The runs below include every cell's, and our tests of size began from the usual cells. The chemical potentials come from a bulk cell of 96 sites.", "lab_check": "This method missed its lab check. The main method differed from 11 measured barriers of a metal's own adatom, on faces of Al, Cu, Ir, Rh and W, by 22% on average (9 too high), and gave no value for 1 more. Our limit for passing is 20%. Vacancies, formation energies and compounds' faces are unchecked.", "our_tests": "In r²SCAN, on pure metals, larger slabs moved 47 defects' easiest barriers on average by 5% of their mean size (0.29 eV at most, and 8 by over 10%), their formation energies by 10% (0.22 eV, and 22), and 39 activation energies by 4% (0.28 eV, and 7). Denser k-points moved barriers and activation energies by under 1% on average, and δD's prefactor by up to twofold. Compounds' faces weren't tested so. A search can miss a lower form or route. ", "about": "As this defect travels it carries 1 Si atom the other way. A migration barrier is the highest saddle of the lowest route found on which the defect advances without end, over the lowest form that has the same atoms, which needn't lie on that route. How much it carries depends on its number too, so the activation energy adds its formation energy, with atoms taken from or given to the bulk. That is an effective energy at 300 °C, with the chemical potentials that the bulk's single defects set at the exact composition. δD is its number per area in equilibrium, with its vibrations' entropy, times its diffusion coefficient and an atom's volume, on a terrace with no steps or thermal expansion. Neither δD nor the activation energy is given where it forms for under 0.15 eV in this slab, since a face with so cheap a defect wouldn't stay as it was cut. Rates are from classical harmonic transition-state theory, with the forms in equilibrium with each other, and are poor for barriers under about 0.15 eV. All methods use r²SCAN's vibrations of all the free atoms, in which any mode under 0.7 THz counts as that, but for a saddle's unstable one. Diffusion is that of a walk on the listed hops. A hop with no prefactor of its own takes that of r²SCAN's limiting one, and a form with no vibrations of its own takes the entropy of r²SCAN's lowest. The walk's count of parallel paths can be threefold off. The temperatures stand for a working chip, an accelerated test and the hottest step in making its wiring, at zero pressure. The current's force isn't calculated here. Lengths are in Å, volumes in Å³, charges in e and moments in μB. Bader charges are rough, and are left out where the program found their basins unstable.", "search": {"about": "The potential tried hops of near atoms of either element into an empty site, and of two in a chain where one alone fell back. The defect had to stay within about 5 Å across, with at most three further misplaced atoms or empty sites, and no deeper than 1.6 Å. That width left out its displaced neighbours. It sought no saddle over 7 eV. r²SCAN screened the likely hops by single points, and refined the lowest routes by climbing-image elastic bands.", "on the potential": {"forms": 2, "elastic bands": 9}, "in r²SCAN": {"single points": 4, "relaxations": 2, "elastic bands": 3}}, "effective formation energy of its lowest form, eV": {"r²SCAN": -0.02, "PBEsol": 0.03, "RPBE": 0.05, "spread": "0.07 eV"}, "supercell": [[9.0873, -10.6957, 0.0], [9.0873, 10.6957, 0.0], [0.0, 0.0, 25.0]], "top layers of the clean face, in r²SCAN": {"Si": {"mean Bader charge": -1.43}, "Ca": {"mean Bader charge": 1.41}}, "forms, with energies over each method's lowest": [{"form": 1, "energy, eV": {"r²SCAN": 0.0, "PBEsol": 0.0, "RPBE": 0.0}, "in r²SCAN": {"parts": [{"part": "Si vacancy", "site's depth under the top": 0.2, "neighbours": {"Si": "1 at 2.28", "Ca": "2 at 3.13, 2 at 3.27, 1 at 3.71"}, "neighbours in the perfect cell": {"Si": "1 at 2.36", "Ca": "4 at 3.08, 1 at 3.27"}, "neighbours' mean Bader charges": {"Si": -1.93, "Ca": 1.36}}], "structure": {"elements, in order": "Si16Ca16Si31Ca32", "positions": [[4.5436, 4.6138, 6.5], [2.2718, 0.7341, 8.4505], [9.0873, 4.6138, 6.5], [6.8154, 0.7341, 8.4505], [2.2718, -0.734, 6.5], [9.0873, 6.082, 8.4505], [11.3591, -0.7341, 6.5], [9.0873, -4.6137, 8.4505], [13.6309, 4.6138, 6.5], [11.3591, 0.7341, 8.4505], [6.8154, -0.734, 6.5], [4.5436, -4.6138, 8.4505], [15.9027, -0.7341, 6.5], [13.6309, -4.6137, 8.4505], [9.0873, -6.0819, 6.5], [15.9027, 0.7341, 8.4505], [4.5436, 1.4799, 6.5], [11.3591, -6.8277, 8.4505], [9.0873, 1.4799, 6.5], [6.8154, 3.868, 8.4505], [11.3591, 6.8278, 6.5], [9.0873, 9.2159, 8.4505], [11.3591, -3.868, 6.5], [9.0873, -1.4798, 8.4505], [13.6309, 1.4799, 6.5], [11.3591, 3.868, 8.4505], [6.8154, -3.8679, 6.5], [4.5436, -1.4799, 8.4505], [6.8154, 6.8278, 6.5], [13.6309, -1.4798, 8.4505], [9.0873, -9.2158, 6.5], [6.8154, -6.8277, 8.4505], [4.5399, 4.7209, 10.4766], [2.2718, 0.8114, 12.5108], [4.5235, 4.7874, 14.4809], [9.0862, 4.7269, 10.4707], [6.813, 0.8, 12.4417], [9.0845, 4.7845, 14.4367], [6.7542, 0.7781, 16.4138], [2.2718, -0.6031, 10.5036], [9.0837, 6.152, 12.4475], [2.2717, -0.5567, 14.5557], [9.0747, 6.1117, 16.3918], [11.359, -0.6212, 10.4757], [9.0992, -4.5617, 12.4614], [11.3591, -0.5208, 14.4461], [9.0391, -4.4885, 16.4017], [13.632, 4.727, 10.4707], [11.3591, 0.8183, 12.4464], [13.6337, 4.7846, 14.4367], [11.3591, 0.7859, 16.4129], [6.8125, -0.6227, 10.4748], [4.5472, -4.5437, 12.4475], [6.8425, -0.5596, 14.4285], [4.5562, -4.5839, 16.3918], [15.9056, -0.6228, 10.4747], [13.619, -4.5616, 12.4614], [15.8758, -0.5595, 14.4286], [13.6792, -4.4883, 16.4016], [9.0909, -5.9748, 10.4766], [15.905, 0.7999, 12.4415], [9.1074, -5.9084, 14.4808], [15.9639, 0.7782, 16.4141], [4.5386, 1.545, 10.459], [11.3591, -6.7335, 12.4879], [4.5825, 1.604, 14.479], [11.3592, -6.2252, 16.6913], [9.091, 1.5526, 10.4501], [6.8158, 3.9653, 12.4622], [9.0686, 1.6232, 14.5278], [6.8081, 4.0508, 16.5688], [11.3591, 6.8933, 10.4588], [9.1116, 9.317, 12.4946], [11.359, 6.9645, 14.5], [8.9481, 9.2544, 16.4078], [11.3591, -3.8048, 10.4529], [9.0966, -1.3743, 12.4638], [11.359, -3.6726, 14.4726], [9.0735, -1.273, 16.5762], [13.627, 1.5526, 10.4501], [11.3591, 3.9636, 12.466], [13.6496, 1.6233, 14.5278], [11.3591, 4.0437, 16.5665], [6.8164, -3.8026, 10.4567], [4.5191, -1.3786, 12.4946], [6.8308, -3.7461, 14.4679], [4.6824, -1.4413, 16.4074], [6.8145, 6.8931, 10.4567], [13.6215, -1.3743, 12.4637], [6.8003, 6.9497, 14.4678], [13.6446, -1.2728, 16.5763], [9.0922, -9.1507, 10.4589], [6.8151, -6.7304, 12.4621], [9.048, -9.0918, 14.4788], [6.8229, -6.6449, 16.569]]}}}, {"form": 2, "energy, eV": {"r²SCAN": 1.02, "PBEsol": 0.93, "RPBE": 0.93}, "in r²SCAN": {"parts": [{"part": "Si vacancy", "site's depth under the top": 0.2}, {"part": "Si vacancy", "site's depth under the top": 0.2}, {"part": "Si adatom", "height over the top": 0.68, "straight beneath": "Ca, 2.9 down", "neighbours": {"Si": "1 at 2.31", "Ca": "1 at 2.95, 1 at 3.05, 1 at 3.14, 1 at 3.34"}, "moment": 0.38}], "the parts' distances from each other": [5.81, 4.43, 2.89]}}], "hops, with energies likewise": [{"hop": 1, "from form": 1, "to form": 2, "moves": ["Si goes 2.91 Å, from Si's site to off the sites"], "saddle, eV": {"r²SCAN": 1.4, "PBEsol": 1.19, "RPBE": 1.23}}, {"hop": 2, "from form": 1, "to form": 2, "moves": ["Si goes 4.52 Å, from Si's site to off the sites", "Ca swings aside and back"], "saddle, eV": {"r²SCAN": 1.68, "PBEsol": 1.42, "RPBE": 1.5}, "r²SCAN Vineyard prefactor from form 1, THz": 13.0}], "directions": {"along [100]": {"the hops in one period of r²SCAN's route, each in some orientation and sense": [2, 1], "limiting hop": {"r²SCAN": 2, "PBEsol": 2, "RPBE": 2}, "migration barrier, eV": {"r²SCAN": 1.68, "PBEsol": 1.42, "RPBE": 1.5, "spread": "0.26 eV, or 17% of their mean size"}, "rates": {"r²SCAN unstable mode, i THz": 1.7, "r²SCAN Vineyard prefactor from form 1, in the fixed cell, THz": 13.0, "log10 of the passages over one such saddle each way, per second, over the number of defects in the lowest form": {"100 °C": {"r²SCAN": -9.6, "PBEsol": -6.1, "RPBE": -7.2, "spread": 3.5}, "300 °C": {"r²SCAN": -1.7, "PBEsol": 0.6, "RPBE": -0.1, "spread": 2.3}, "400 °C": {"r²SCAN": 0.5, "PBEsol": 2.5, "RPBE": 1.9, "spread": 2.0}}}, "log10 of the defect's own diffusion coefficient at 300 °C, in cm²/s": {"r²SCAN": -16.7, "PBEsol": -14.4, "RPBE": -15.1}, "limiting saddle, in r²SCAN": {"moving atoms": [{"element": "Si", "off the straight line": 0.58, "neighbours": {"Si": "1 at 2.47, 1 at 2.70", "Ca": "1 at 2.82, 1 at 2.84, 1 at 3.06"}, "Bader charge": -0.96}, {"element": "Ca", "off the straight line": 1.14, "neighbours": {"Si": "1 at 2.84, 1 at 2.92, 1 at 3.04, 1 at 3.07", "Ca": "1 at 3.57"}, "Bader charge": 1.37}], "structure": {"elements, in order": "Si16Ca16Si31Ca32", "positions": [[4.5436, 4.6138, 6.5], [2.2718, 0.7341, 8.4505], [9.0873, 4.6138, 6.5], [6.8154, 0.7341, 8.4505], [2.2718, -0.734, 6.5], [9.0873, 6.082, 8.4505], [11.3591, -0.7341, 6.5], [9.0873, -4.6137, 8.4505], [13.6309, 4.6138, 6.5], [11.3591, 0.7341, 8.4505], [6.8154, -0.734, 6.5], [4.5436, -4.6137, 8.4505], [15.9027, -0.7341, 6.5], [13.6309, -4.6137, 8.4505], [9.0873, -6.0819, 6.5], [15.9027, 0.7341, 8.4505], [4.5436, 1.4799, 6.5], [11.3591, -6.8277, 8.4505], [9.0873, 1.4799, 6.5], [6.8154, 3.868, 8.4505], [11.3591, 6.8278, 6.5], [9.0873, 9.2158, 8.4505], [11.3591, -3.868, 6.5], [9.0873, -1.4798, 8.4505], [13.6309, 1.4799, 6.5], [11.3591, 3.868, 8.4505], [6.8154, -3.8679, 6.5], [4.5436, -1.4799, 8.4505], [6.8154, 6.8278, 6.5], [13.6309, -1.4798, 8.4505], [9.0873, -9.2158, 6.5], [6.8154, -6.8277, 8.4505], [4.5544, 4.7378, 10.5011], [2.1928, 0.7886, 12.4309], [4.4168, 4.6877, 14.5757], [9.0808, 4.7152, 10.4902], [6.8182, 0.8268, 12.4034], [9.2009, 4.8099, 14.4748], [6.6135, 1.044, 16.3517], [2.2464, -0.6282, 10.4626], [9.084, 6.1374, 12.4705], [2.2118, -0.5877, 14.467], [9.2267, 6.2379, 16.4215], [11.3658, -0.6243, 10.4918], [9.1131, -4.5373, 12.456], [11.3598, -0.485, 14.4958], [9.1888, -4.487, 16.4121], [13.6473, 4.726, 10.4701], [11.3788, 0.8134, 12.4567], [13.7016, 4.8656, 14.4253], [11.259, 0.9787, 16.4154], [6.815, -0.6275, 10.4673], [4.5723, -4.5148, 12.4221], [6.7766, -0.4718, 14.431], [4.6474, -4.4745, 16.3705], [15.8878, -0.6338, 10.4788], [13.6768, -4.5832, 12.5351], [15.8363, -0.5843, 14.4929], [14.2099, -7.6923, 16.5639], [9.0937, -5.9602, 10.4764], [15.8722, 0.763, 12.4653], [9.1079, -5.9014, 14.4599], [16.0174, 0.8836, 16.4165], [4.5272, 1.5449, 10.4246], [11.3571, -6.7291, 12.456], [4.4092, 1.5522, 14.248], [11.3845, -6.5268, 16.5289], [9.0985, 1.5575, 10.4298], [6.7977, 3.9604, 12.5368], [9.0869, 1.6562, 14.4021], [7.8265, 3.7475, 17.0094], [11.354, 6.8917, 10.4409], [9.0656, 9.2861, 12.4844], [11.403, 7.0046, 14.4533], [8.9929, 9.3187, 16.3868], [11.3847, -3.8061, 10.4629], [9.0899, -1.3437, 12.4745], [11.348, -3.7087, 14.4565], [9.057, -1.1493, 16.5124], [13.6332, 1.5481, 10.4388], [11.3972, 3.9938, 12.4565], [13.6626, 1.7002, 14.4677], [11.5547, 4.1574, 16.5253], [6.8257, -3.7911, 10.4396], [4.4977, -1.3843, 12.444], [6.9008, -3.6942, 14.4904], [4.5838, -1.3378, 16.3371], [6.8121, 6.8806, 10.4733], [13.6273, -1.3849, 12.51], [6.8204, 6.8227, 14.5994], [13.6023, -0.7342, 16.7321], [9.0658, -9.1592, 10.443], [6.8351, -6.7045, 12.4568], [9.0279, -9.0926, 14.4096], [6.8851, -6.5801, 16.5498]]}}}, "across [100]": {"the hops in one period of r²SCAN's route, each in some orientation and sense": [2, 1], "limiting hop": {"r²SCAN": 2, "PBEsol": 2, "RPBE": 2}, "energies and rates": "the same as along [100]", "log10 of the defect's own diffusion coefficient at 300 °C, in cm²/s": {"r²SCAN": -15.9, "PBEsol": -13.7, "RPBE": -14.3}}}, "in a cell of 60 sites, which isn't used": {"effective formation energy, eV": {"r²SCAN": -0.01, "PBEsol": 0.05, "RPBE": 0.06}, "migration barrier, eV": {"along [100]": {"r²SCAN": 1.93, "PBEsol": 1.7, "RPBE": 1.77}, "across [100]": {"r²SCAN": 1.98, "PBEsol": 1.7, "RPBE": 1.77}}}, "for reference, copper's vacancy on (111), calculated alike": {"migration barrier, eV": {"r²SCAN": 0.74, "PBEsol": 0.75, "RPBE": 0.63}, "activation energy, with its formation, eV": {"r²SCAN": 1.61, "PBEsol": 1.68, "RPBE": 1.35}}, "doubts": ["In r²SCAN the Si vacancy on (001) forms for under 0.15 eV, so in equilibrium this face wouldn't stay as it was cut.", "Some of these results are doubtful; see the notes after them."], "notes_on_the_results": {"doubts": ["From r²SCAN with 60 sites to r²SCAN with the 96 that are used, its barrier along [100] goes from 1.93 to 1.68 eV and its barrier across [100] goes from 1.98 to 1.68 eV. That may come from the cell, or from a form or route that one search missed.", "The search found other magnetic states, lower by up to 0.05 eV in r²SCAN. Their energies are used, but their structures weren't relaxed again. r²SCAN tends to overstate metals' magnetism.", "Among the single defects, which set the chemical potentials: The search found other magnetic states, lower by up to 0.09 eV in r²SCAN. Their energies are used, but their structures weren't relaxed again. r²SCAN tends to overstate metals' magnetism."]}, "run_times": ["r²SCAN relaxation of the crystal, and its stresses in each functional, in the DFT code (4 atoms): 93 s on 16 vCPUs (AMD EPYC).", "r²SCAN relaxation of the clean face in the DFT code (12 atoms): 36 s on 16 vCPUs (Intel Xeon).", "r²SCAN relaxation, 3 runs (59 to 60 atoms): 14 to 99 s each on 16 vCPUs (Intel Xeon).", "r²SCAN single point, with a search for lower electronic states, in the DFT code, 6 runs (60 to 96 atoms): 15 to 34 s each on one H100.", "PBEsol single point, with a search for lower electronic states, in the DFT code, 6 runs (59 to 60 atoms): 69 to 381 s each on 16 vCPUs (AMD EPYC, Intel Xeon).", "RPBE single point, with a search for lower electronic states, in the DFT code, 6 runs (59 to 60 atoms): 97 to 499 s each on 16 vCPUs (AMD EPYC, Intel Xeon).", "r²SCAN vibrations in the DFT code (60 atoms): 539 s on 16 vCPUs (AMD EPYC).", "search for forms and paths on a learned potential, 2 runs (59 to 95 atoms): 164 to 254 s each on 16 vCPUs (AMD EPYC).", "r²SCAN single points on proposed structures in the DFT code (59 atoms): 249 s on 16 vCPUs (Intel Xeon).", "r²SCAN climbing-image elastic band in the DFT code, 4 runs (59 atoms): 313 to 557 s each on 16 vCPUs (AMD EPYC, Intel Xeon).", "r²SCAN single point, with a search for lower electronic states, in the DFT code, 5 runs (59 atoms): 138 to 588 s each on 16 vCPUs (Intel Xeon).", "r²SCAN vibrations, for some of the atoms, in the DFT code, 9 runs (59 to 95 atoms): 53 to 100 s each on one H100.", "r²SCAN vibrations, for some of the atoms, in the DFT code, 6 runs (59 atoms): 1,183 to 2,322 s each on 16 vCPUs (AMD EPYC, Intel Xeon).", "r²SCAN relaxation, 3 runs (95 to 96 atoms): 8 to 11 s each on one H100.", "PBEsol single point, with a search for lower electronic states, in the DFT code, 5 runs (95 to 96 atoms): 12 to 18 s each on one H100.", "RPBE single point, with a search for lower electronic states, in the DFT code, 5 runs (95 to 96 atoms): 14 to 24 s each on one H100.", "r²SCAN vibrations in the DFT code (96 atoms): 41 s on one H100.", "r²SCAN single points on proposed structures in the DFT code (95 atoms): 19 s on one H100.", "r²SCAN climbing-image elastic band in the DFT code, 3 runs (95 atoms): 21 to 35 s each on one H100."]}